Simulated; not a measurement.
{"formula": "Rh3Si2", "space_group": "P-3m1", "property": "orbital make-up of the electronic states", "method": {"name": "r²SCAN, with Löwdin's projections of the states", "program": "our DFT code", "known_error": "In our tests on 61 crystals, our DFT code and VASP agreed within 0.05 eV on a centre and 1 point on a share nine times in ten, but another choice of orbitals often changes a share by 10 to 60% of itself, and typically moves a centre by 0.1 eV, or by 0.3 for an early metal's d and 0.7 for a metal's p."}, "notes": ["Our DFT code projects the states on free atoms' orbitals, made orthogonal by Löwdin's method, and our own script averages over energy, so counts and shares are approximate.", "A shell's centre is the mean energy of the middle 80% of its filled states, over all its element's atoms, and its marks are the means around their 10% and 90% points. Its count includes its share of the bonds, so a formally empty shell has one too.", "Energies are from the Fermi level, and states are counted down to −12 eV, or −17 for Si 3p. A shell may have gaps between its marks, so its centre is a mean and needn't be a level. Weight in a distant band can pull a mark far out, and the centre too.", "Densities of states are of both spins, and are converged to about 5%, except beside narrow peaks and in dips. Those at the Fermi level are averaged over about 0.1 eV, so beside a steep edge they take in its tail.", "The rest of the states lies in shells that aren't named, such as most elements' outer s, or in no orbital, as between the atoms. Most metals' empty p shells aren't projected on, so their neighbours' counts and shares take in part of that weight."], "structure": {"cell": {"a": 3.97, "c": 5.048}, "sites": [["Rh", "1a", 0, 0, 0], ["Rh", "2d", "1/3", "2/3", 0.3261], ["Si", "2d", "1/3", "2/3", 0.8015]], "relaxed_in": "r²SCAN", "starting_structure": "a calculated one from the Materials Project"}, "values": {"filled_shells": {"Rh 4d": {"electrons_per_atom": 8.4, "centre_eV": -3.2, "lower_mark_eV": -6.0, "upper_mark_eV": -1.3}, "Si 3p": {"electrons_per_atom": 2.6, "centre_eV": -4.78, "lower_mark_eV": -7.4, "upper_mark_eV": -1.8}}, "states_at_the_fermi_level_per_eV_per_atom": 0.23, "mean_states_per_eV_per_atom_in_ranges_from_the_fermi_level": {"−1.5 to 0 eV": 0.6, "−0.3 to 0 eV": 0.24, "0 to 0.3 eV": 0.22, "0 to 1.5 eV": 0.32}, "shares_at_the_fermi_level_percent": {"Rh 4d": 69, "Si 3p": 16, "the rest": 15}, "states_at_the_fermi_level_per_eV_per_atom_of_its_element": {"Rh 4d": 0.26, "Si 3p": 0.089}}, "ground_state": {"method": "r²SCAN", "program": "our DFT code", "energy_above_hull_meV_per_atom": 0, "magnetic_order": "none"}, "notes_on_the_results": {"notes": ["Within 1.5 eV of the Fermi level the density of states, per eV and atom and averaged over about 0.1 eV, is highest (1.32) at the lower end of that range. Within 1.5 eV of the Fermi level it is lowest (0.16) at +0.45 eV."]}, "run_times": {"this_property": ["Our DFT code, r²SCAN single point with density of states (5 atoms, 700 k-points, 4,693-point k-mesh for the density of states): 25 s on 4 vCPUs (AMD EPYC)."]}}